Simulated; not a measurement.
{"formula": "ZnV2O6", "space_group": "Pbcn", "property": "surface energy and band edges", "of": {"face": "(1 1 0)", "termination": "O, with O at 0.82 Å and V at 1.40 Å beneath it as cut"}, "method": {"name": "r²SCAN on a slab, with HSE06 for the band edges that are marked so", "program": "dft", "known_error": "In our tests on ten faces, ionisation energies were on average 0.4 eV off in HSE06 and 0.8 in r²SCAN, and up to 1.1 and 1.7 too low (MgO), and seven faces' affinities 0.3 and 0.4 eV off on average, and up to 0.9 and 1.2; the surface energy is untested."}, "notes": ["The band edges are the crystal's own, and leave out the face's states in the gap.", "The cut isn't flat, but goes round some atoms.", "The cut breaks 11.4 V–O (2.01 to 2.25 Å) and 11.4 Zn–O (2.20 Å) bonds per nm², for the two new faces together.", "The slab is bare and stoichiometric. A learned potential (PET-OMat) chose its cut and starting positions, from which r²SCAN relaxed it, with its middle held. A reconstruction may have been missed.", "The remaining notes are on the crystal's structure and ground state.", "In our tests on thirteen oxides of pentavalent V, the gap in r²SCAN was from 13% narrower than the measured one to 30% wider, and more often wider."], "caution": "Some of these results are doubtful; see the notes after them.", "values": {"surface_energy_J_per_m2": 0.73, "ionisation_energy_eV": 8.8, "electron_affinity_eV": 6.35, "ionisation_energy_hse06_eV": 9.53, "electron_affinity_hse06_eV": 6.02, "gap_at_face_eV": 1.81, "filled_surface_states_above_valence_top_eV": 0.64, "tensile_surface_stress_averaged_over_directions_N_per_m": 0.0, "outer_atoms_move_out_from_slab_middle_A": {"O": -0.57}}, "structure": {"cell": {"a": 13.515, "b": 5.589, "c": 4.778}, "sites": [["Zn", "4c", 0, 0.188, 0.25], ["V", "8d", 0.1627, 0.3158, 0.7464], ["O", "8d", 0.0837, 0.1247, 0.5988], ["O", "8d", 0.0984, 0.3997, 0.0516], ["O", "8d", 0.2467, 0.3644, 0.4046]], "relaxed_in": "r²SCAN", "starting_structure": "a calculated one from the Materials Cloud three-dimensional crystals database, as copied in the data set Massive Atomic Diversity", "slab": {"atoms": 108, "thickness_A": 15.5, "surface_cell": {"a": 4.78, "b": 14.62, "gamma": 90.0}}}, "ground_state": {"method": "r²SCAN", "program": "dft", "energy_above_hull_meV_per_atom": 11, "magnetic_order": "none"}, "notes_on_the_results": {"notes": ["Relaxing moves O atoms by up to 1.6 Å, so the values are of a face that has rearranged, and may no longer end as it was cut.", "Another cut of this face gives 0.73 J/m².", "The remaining notes are on the crystal's structure and ground state.", "Another structure of this formula, one from the Materials Project in space group C2/m, lies 6 meV per atom below the crystal."]}, "run_times": {"this_property": ["The learned potential PET-OMat, first guess at the structure, which DFT may not use (36 atoms): 12 s on 4 vCPUs (AMD EPYC).", "The learned potential PET-OMat, screening and relaxations of candidate slabs, 4 runs: from 3.8 min (at most 128 atoms, 1 face) to 14 min (at most 128 atoms, 10 faces) on 16 vCPUs (AMD EPYC), summing to 29 min.", "r²SCAN relaxation in a fixed cell, 2 runs (cell with vacuum): 50 s (72 atoms, 8 k-points, 7 steps) and 69 s (108 atoms, 4 k-points, 8 steps) on 16 vCPUs (AMD EPYC).", "r²SCAN single point, 2 runs (cell with vacuum): 21 s (72 atoms, 10 k-points) and 37 s (108 atoms, 5 k-points) on 16 vCPUs.", "r²SCAN single point, 2 runs (36 atoms): 11 s (35 k-points) and 16 s (50 k-points) on 4 vCPUs (Intel Xeon 6975P-C).", "r²SCAN relaxation in a fixed cell, 6 runs (cell with vacuum): from 40 s (72 atoms, 8 k-points, 8 steps) to 99 s (180 atoms, 4 k-points, 8 steps) on 16 vCPUs, summing to 7.4 min.", "r²SCAN single point, 8 runs (cell with vacuum): from 11 s (72 atoms, 3 k-points) to 63 s (180 atoms, 5 k-points) on 16 vCPUs, summing to 4.4 min.", "r²SCAN single point, 3 runs: from 26 s (72 atoms, 3 k-points, cell with vacuum) to 28 s (36 atoms, 50 k-points) on 4 vCPUs (AMD EPYC), summing to 81 s.", "r²SCAN single point with band energies, 4 runs (cell with vacuum): from 67 s (108 atoms, 10 k-points, bands at 22 k-points) to 2.7 min (180 atoms, 5 k-points, bands at 13 k-points) on 16 vCPUs (AMD EPYC), summing to 6.7 min.", "r²SCAN single point with band energies, 2 runs (36 atoms, bands at 1 k-point): 25 s (24 k-points) and 26 s (30 k-points) on 4 vCPUs (AMD EPYC).", "HSE06 single point with band energies (36 atoms, 24 k-points, bands at 6 k-points): 51 s on 16 vCPUs (AMD EPYC).", "HSE06 single point, 4 runs (3 k-points, cell with vacuum): from 54 s (72 atoms) to 3.4 min (108 atoms) on 16 vCPUs (AMD EPYC), summing to 6.4 min.", "Together these used 16 vCPU-hours.", "These runs were for 4 cuts of its faces together."]}}